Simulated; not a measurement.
{"material": "amorphous Hf₆₆Al₃₄ oxide", "nominal_atomic_percent": {"Al": 12.01, "Hf": 23.32, "O": 64.66}, "how_its_cells_were_made": "The learned potential PET-MAD-S 1.6 cooled 6 melts of about 100 atoms (starting temperature 3900 to 4500 K) at 86 to 99 K/ps, with its pressure corrected to DFT's, to 45% of their starting temperature, and then to 300 K in a few ps. VASP, in r²SCAN+rVV10 without spin, then relaxed each glass's atoms and volume at 0 K. Springs kept the hot anions from pairing. So fast a quench leaves more disorder than a real glass has, and the composition may really crystallise or unmix.", "cell": "Number 3 of 6. One cell's values scatter about the glass's.", "atoms_in_the_cell": {"Al": 12, "Hf": 24, "O": 66}, "structure": {"method": "A learned potential's quench, last relaxed in r²SCAN+rVV10 by our DFT code.", "cubic_cell_side_angstrom": 10.514, "positions_angstrom": {"Al": [[2.64, 8.33, 7.32], [8.15, 3.67, 6.04], [7.51, 7.28, 9.27], [5.23, 3.38, 1.27], [5.26, 2.12, 7.22], [9.05, 8.46, 6.79], [0.43, 9.86, 1.85], [5.36, 9.93, 8.52], [5.36, 4.71, 9.42], [9.58, 4.83, 9.0], [2.57, 2.44, 6.22], [2.68, 4.48, 3.21]], "Hf": [[0.37, 0.5, 7.62], [8.19, 4.87, 1.24], [5.26, 3.02, 4.17], [3.6, 8.67, 3.0], [0.73, 5.72, 6.23], [7.58, 2.52, 8.95], [3.9, 5.25, 6.51], [5.99, 5.97, 3.93], [10.22, 7.59, 9.51], [2.46, 5.5, 10.28], [8.32, 10.16, 9.73], [0.81, 6.74, 2.49], [5.61, 8.57, 5.89], [2.56, 1.45, 2.84], [2.73, 1.79, 9.61], [0.0, 2.2, 0.57], [5.47, 0.36, 0.89], [7.79, 8.61, 2.49], [7.81, 0.62, 5.88], [5.25, 6.94, 0.88], [10.09, 3.82, 3.78], [7.99, 1.34, 2.79], [2.36, 9.16, 10.24], [0.66, 9.17, 4.84]], "O": [[1.95, 8.72, 1.69], [9.91, 0.8, 2.02], [2.34, 5.53, 1.85], [6.8, 3.84, 0.08], [0.53, 1.86, 9.17], [4.47, 4.9, 0.47], [4.74, 3.38, 6.12], [8.71, 1.57, 10.41], [10.25, 7.51, 5.78], [6.49, 1.48, 4.45], [3.48, 1.95, 7.71], [5.59, 8.82, 1.55], [9.72, 3.96, 0.01], [8.57, 3.97, 7.89], [0.99, 1.73, 6.27], [8.69, 0.91, 7.94], [2.0, 3.58, 10.29], [7.51, 10.33, 1.32], [1.21, 5.24, 4.12], [4.4, 2.1, 0.22], [3.83, 5.22, 8.54], [9.77, 9.24, 8.3], [1.21, 3.05, 2.8], [8.68, 5.99, 10.02], [0.75, 6.6, 0.41], [1.71, 9.51, 6.43], [1.91, 7.79, 3.94], [4.06, 4.93, 4.34], [1.36, 10.46, 3.45], [7.1, 2.37, 6.79], [3.84, 3.16, 2.53], [1.8, 0.96, 0.88], [9.96, 8.48, 2.71], [3.32, 1.96, 4.67], [5.69, 3.25, 8.54], [8.06, 10.13, 3.85], [9.65, 5.53, 2.63], [4.19, 10.13, 9.91], [7.16, 6.59, 1.9], [9.64, 4.63, 5.6], [7.48, 9.12, 6.34], [5.37, 6.58, 5.91], [6.74, 8.9, 8.98], [2.15, 4.18, 6.36], [3.53, 7.42, 0.06], [6.1, 6.33, 9.58], [6.18, 1.93, 1.99], [9.71, 10.12, 5.92], [2.01, 10.5, 8.76], [0.43, 5.67, 8.31], [6.91, 4.43, 4.96], [8.48, 8.27, 0.06], [6.46, 0.75, 9.51], [2.51, 6.78, 6.47], [8.63, 7.13, 7.92], [6.11, 4.37, 2.59], [8.9, 2.31, 4.78], [4.26, 9.26, 4.71], [1.72, 7.9, 8.79], [0.21, 9.42, 0.09], [6.77, 7.85, 4.11], [8.85, 3.17, 2.27], [5.68, 0.34, 6.98], [3.96, 0.11, 2.29], [4.5, 6.88, 2.77], [4.36, 8.67, 7.58]]}}, "density": {"method": "The volume that VASP's r²SCAN+rVV10 gave after the learned potential's quench.", "known_error": "It was 4% from the measured density (root mean square) in 45 oxide glasses and dense films.", "g_per_cm3": 8.09}, "thermal_conductivity": {"method": "Calculated by the harmonic theory of Allen and Feldman, in r²SCAN+rVV10 without spin, by our plane-wave PAW DFT code. That relaxed the cell's atoms again at its volume, to 0.003 eV/Å, and found its force constants by perturbation theory, at 500 eV and Γ. They were interpolated to 4×4×4 wavevectors, with the long-ranged forces of the Born charges. A mode's diffusivity sums its couplings to the others by the heat flux, and we gave that sum's delta function a Gaussian's standard deviation of 1.3 meV, which is four spacings of the lower half of the modes. The modes have Bose–Einstein statistics, and the structure is frozen at every temperature. Anharmonicity, the long free paths of sound waves, any electrons' heat and a film's interfaces are left out.", "known_error": "It usually reads low, and it failed its check on films. For about 55 bulk oxide glasses at room temperature, it gave a median 0.8 of the measured value, and 0.65 to 1.1 for eight in ten. About a quarter of those were measured as diffusivities, which we multiplied by our own heat capacities. For 19 oxide and nitride films the median was 0.8 too, but that range was 0.5 to 1.6, and it predicted the changes between one laboratory's films no better than assuming none. In–Zn and In–Ga–Zn oxides read 0.45 to 0.75, and no oxide of Hf or Zr could be checked. Other temperatures are nearly unchecked, and the cold values can be much lower still, as Si₃N₄'s was at 100 K.", "at_300_k_w_per_m_k": 0.89, "along_x_y_and_z_at_300_k_w_per_m_k": [0.859, 0.942, 0.867], "by_temperature_w_per_m_k": {"100 K": 0.388, "150 K": 0.562, "200 K": 0.704, "250 K": 0.811, "300 K": 0.89, "400 K": 0.99, "500 K": 1.05, "600 K": 1.08}}, "dielectric_response": {"method": "Perturbation theory in r²SCAN+rVV10 by our DFT code, on a shifted 2×2×2 mesh, with the ions' part from the harmonic modes at Γ. One soft mode can dominate that part in a cell.", "known_error": "These weren't themselves checked against measurements. In 356 oxide cells both constants were a median 2% above those of a method in VASP, whose static constant erred by about 25% against measured oxides. That one was 1.6 to 1.8 times too high for five of nine films with much La or Zr, and only 0.4 to 0.6 of the four highest measured constants, those of Nb₂O₅, SrTa₂O₆, LaLuO₃ and a bismuth borate.", "electronic_dielectric_constant": 4.05, "static_dielectric_constant": 18.4, "mean_born_charges_e": {"Al": 3.02, "Hf": 4.92, "O": -2.34}}, "run_times": ["r²SCAN+rVV10 relaxation, perturbation theory with a field and Allen–Feldman sums in our DFT code (102 atoms): 670 s on 16 vCPUs (AMD EPYC)."]}